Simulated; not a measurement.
{"formula": "BaFe2AsP", "space_group": "I4mm", "property": "altermagnetism and spin splitting", "method": {"name": "r²SCAN", "program": "dft", "known_error": "Its classing of a given order agreed with a second analysis for all 137 antiferromagnets in our tests, so it is as sure as the calculated order and structure."}, "notes": ["In the calculated order, spins are opposed in half of the Fe–Fe pairs at 2.81 Å and in all at 3.97 Å. The real crystal's pattern can be another.", "The remaining notes are on the crystal's structure and ground state.", "r²SCAN puts the magnetic metals Cr, Fe and Co too low in energy beside many of their compounds, so one that has been made can seem unstable, most of all where that element is among its competing phases.", "In square sheets of Fe in tetrahedra, r²SCAN gives moments that are too large, and often a gap. Real crystals with such sheets are mostly metals, with smaller moments or, as in FeSe and LiFeAs, no magnetic order.", "r²SCAN can give a metal moments that are too large, or that the real one lacks, and can choose the wrong order."], "caution": "The crystal's structure or ground state is in some doubt; see the notes after the results.", "values": {"is_altermagnet": false, "largest_spin_moment_within_a_sphere_μB": 2.75, "best_other_order_less_best_altermagnet_meV_per_magnetic_atom": -198}, "structure": {"cell": {"a": 3.97, "c": 12.964}, "sites": [["Ba", "2a", 0, 0, 0], ["Fe", "4b", 0, 0.5, 0.2421], ["As", "2a", 0, 0, 0.3505], ["P", "2a", 0, 0, 0.6482]], "relaxed_in": "r²SCAN", "starting_structure": "a calculated one from the Open Quantum Materials Database"}, "ground_state": {"method": "r²SCAN", "program": "dft", "energy_above_hull_meV_per_atom": 5, "magnetic_order": "antiferromagnetic"}, "notes_on_the_results": {"notes": ["It isn't an altermagnet, since a translation takes one spin's atoms to the other's, which makes the two spins' bands the same at every k-point. Of the orders that were searched, the best altermagnet lies 198 meV per Fe higher. That compares the best order of each sort on the structure and k-points of the search's rougher runs, and so leaves out what each gains by relaxing.", "The remaining notes are on the crystal's structure and ground state.", "In its magnetic order, a distortion strains the crystal by up to 2.1%, which is averaged out in the structure that is given."]}}